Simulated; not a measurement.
{"formula": "MgAlIO6", "space_group": "P-31c", "property": "relaxed structure and formation energy", "method": {"name": "r²SCAN", "program": "our DFT code", "known_error": "On oxides and halides in our tests, it missed measured formation enthalpies by 0.07 eV per atom and volumes by 1% on average. Its competing phases and elements may have used any of our builds. Put on one zero, their energies agreed within 0.13 meV per atom in nine of ten, but about one magnetic run in fifty ended in another state."}, "notes": ["A learned potential took the relaxation's first steps, and DFT finished it. No distortion of lower symmetry was looked for, except any that an order of spins or orbitals brings, so the crystal may be unstable against one.", "The values with spin–orbit coupling rest on a further run, with no atom moved. All the others leave it out. In our tests on six compounds, our DFT code and VASP differed by 0.01 eV per atom on average in the coupling's effect on the formation energy.", "The hull is built from a list of measured and predicted phases of these elements, in the same method. Most of those were relaxed by a learned potential and then loosely by DFT, which in a few left the potential's cell as it was.", "The formation energy is relative to hcp Mg, fcc Al, solid I₂ and O₂ molecules.", "Our list of phases has no other structure of this formula, so none was compared.", "The gap in r²SCAN is typically 20 to 30% too narrow, by our tests."], "structure": {"cell": {"a": 4.92, "c": 9.071}, "sites": [["Mg", "2b", 0, 0, 0], ["Al", "2c", "1/3", "2/3", 0.25], ["I", "2d", "2/3", "1/3", 0.25], ["O", "12i", 0.0036, 0.3598, 0.6364]], "relaxed_in": "r²SCAN", "before_relaxation": {"source": "a calculated one from the Alexandria database", "space_group": "P-31c", "cell": {"a": 4.975, "c": 9.208}, "sites": [["Mg", "2b", 0, 0, 0], ["Al", "2c", "1/3", "2/3", 0.25], ["I", "2d", "2/3", "1/3", 0.25], ["O", "12i", 0.0025, 0.36, 0.6365]]}}, "values": {"formation_energy_eV_per_atom": -1.783, "energy_above_hull_meV_per_atom": 0, "cohesive_energy_eV_per_atom": 4.41, "band_gap_eV": 3.51, "gap_is_direct": false, "least_direct_gap_eV": 3.59, "density_g_per_cm3": 4.79, "volume_Å3_per_atom": 10.56, "magnetic_order": "none", "formation_energy_with_spin_orbit_eV_per_atom": -1.773, "band_gap_with_spin_orbit_eV": 3.52, "least_direct_gap_with_spin_orbit_eV": 3.59, "dimensions_of_bonding": 3, "is_polar": false, "nearest_neighbours_Å": {"I–O": 1.88, "Al–O": 1.9, "Mg–O": 2.15}, "neighbours": {"Mg": "6 O at 2.15 Å [MgO₆ octahedron]", "Al": "6 O at 1.90 Å [AlO₆ octahedron, angles 82 to 93°]", "I": "6 O at 1.88 Å [IO₆ octahedron, angles 83 to 93°]", "O": "1 I at 1.88 Å, 1 Al at 1.90 Å (I–O–Al 98°) and 1 Mg at 2.15 Å"}, "shortest_distances_of_other_pairs_Å": {"Mg–Al": 3.63}, "lowest_mixture_of_other_formulas": [{"formula": "Mg(IO3)2", "space_group": "P2_1", "share_of_atoms": 0.5, "formation_energy_eV_per_atom": -0.979, "structure_is_from": "the Materials Project"}, {"formula": "MgAl2O4", "space_group": "Fd-3m", "share_of_atoms": 0.389, "formation_energy_eV_per_atom": -3.254, "structure_is_from": "the Materials Project"}, {"formula": "O2", "space_group": "C2/m", "share_of_atoms": 0.111, "formation_energy_eV_per_atom": -0.028, "structure_is_from": "the Materials Project"}], "energy_above_that_mixture_meV_per_atom": -25}, "notes_on_the_results": {"notes": ["Through its 6 O, Mg shares corners with 6 Al and 6 I. Through its 6 O, Al shares edges with 3 I, and corners with 6 Mg. Through its 6 O, I shares edges with 3 Al, and corners with 6 Mg.", "The relaxed crystal is itself among the listed phases, one from Alexandria.", "No moments survive from a start with parallel spins.", "The band gap is indirect, from a point near k = (0.61, −0.31, 0.4) to Γ. The least direct gap lies at Γ. Here k is in the reciprocal axes of the conventional cell."]}, "run_times": {"relaxation_and_ground_state": ["The learned potential PET-MAD, first guess at the structure, which DFT may not use (18 atoms): 12 s on 4 vCPUs (AMD EPYC).", "Our DFT code, r²SCAN single point, 3 runs (18 atoms): from 10 s (48 k-points) to 23 s (256 k-points) on 4 vCPUs (Intel Xeon), summing to 46 s.", "Our DFT code, r²SCAN relaxation (18 atoms, 75 k-points, 6 steps): 19 s on 4 vCPUs (Intel Xeon).", "Our DFT code, r²SCAN single point with band energies, 3 runs (18 atoms, 75 k-points): from 14 s (bands at 55 k-points) to 25 s (bands at 26 k-points) on 4 vCPUs (Intel Xeon), summing to 60 s.", "Our DFT code, r²SCAN+SOC single point with band energies (18 atoms, 48 k-points, bands at 11 k-points): 9 s on 16 vCPUs (Intel Xeon).", "Together these used 12 vCPU-minutes."]}}